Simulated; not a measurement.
{"formula": "MoFeP2", "space_group": "P6_3/mmc", "property": "magnetic moments under pressure", "method": {"name": "r²SCAN, from cells of slightly less and more volume with the shape and atoms relaxed, at 0 K", "program": "dft", "known_error": "In our tests of r²SCAN on three strongly magnetic metals, the net moment's fall with pressure was within 12% of the measured one in two of them, but three times too small in YFe₂, and in 29 crystals whose d ln m/d ln V was 1 or more, another meta-GGA found no magnetic order in half, and typically differed by a factor of two in the rest."}, "notes": ["The remaining notes are on the crystal's structure and ground state.", "r²SCAN puts the magnetic metals Cr, Fe and Co too low in energy beside many of their compounds, so one that has been made can seem unstable, most of all where that element is among its competing phases.", "r²SCAN can give a metal moments that are too large, or that the real one lacks, and can choose the wrong order."], "values": {"log_moment_slope_with_log_volume": 1.59, "hydrostatic_bulk_modulus_GPa": 187}, "structure": {"cell": {"a": 3.24, "c": 11.803}, "sites": [["Mo", "2b", 0, 0, 0.25], ["Fe", "2a", 0, 0, 0], ["P", "4f", "1/3", "2/3", 0.1164]], "relaxed_in": "r²SCAN", "starting_structure": "a calculated one from the Alexandria database"}, "ground_state": {"method": "r²SCAN", "program": "dft", "energy_above_hull_meV_per_atom": 43, "magnetic_order": "antiferromagnetic"}, "notes_on_the_results": {"notes": ["With 2% less and more volume (steps of 0.02 in ln V), and the shape and atoms relaxed, in the same magnetic order, the pressure changes by +3.92 and −3.56 GPa, which is a bulk modulus of 187 GPa. Each 1% of volume changes a by 0.38% and c by 0.25%.", "The integral of the spin density's size, which is 0.52 μB per atom, changes by −3.10% when squeezed and by +3.25% when stretched, so d ln m/d ln V is 1.59."]}, "run_times": {"this_property": ["r²SCAN relaxation in a fixed cell, 5 runs (8 atoms, 1,125 k-points, spin-polarised): from 9 s (1 step) to 44 s (3 steps) on 16 vCPUs, summing to 1.8 min."]}}